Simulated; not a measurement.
{"formula": "Co4Ni3", "space_group": "P6_3/m", "property": "magnetic ground state among collinear orders", "method": {"name": "r²SCAN", "program": "dft", "known_error": "On metals of V to Ni other than oxides and halides in our tests, it told rightly whether a magnet has a net moment or is an antiferromagnet in 82 of 96, made strong magnets' net moments 14% too large on average, and gave moments to 13 of 22 that have no magnetic order. Its competing phases and elements may have used one too. Put on one zero, their energies agreed within 0.13 meV per atom in nine of ten, but about one magnetic run in fifty ended in another state."}, "notes": ["The moments are spins alone, and a site's is that within a sphere whose radius is about 0.4 of its atom's shortest bond.", "A label such as Co1 counts that element's sites, in the structure's order.", "Moments that are too large can reverse the polarisation's sign, as they do in iron.", "r²SCAN puts the magnetic metals Cr, Fe and Co too low in energy beside many of their compounds, so one that has been made can seem unstable, most of all where that element is among its competing phases.", "In our tests r²SCAN made most magnetic metals' net moments too large, a few by over half. A weak moment can be several times too large, and even a large one may not be real."], "caution": "Some of these results are doubtful; see the notes after them.", "values": {"magnetic_order": "ferromagnetic", "kind_of_order_is_decided_in_this_method": true, "net_moment_μB_per_formula_unit": 9.45, "magnetisation_T": 1.49, "site_moments_μB": {"Co1": 1.89, "Co2": 1.96, "Ni": 0.8}, "spin_polarisation_at_fermi_level_percent": -62, "list_of_orders": [{"order": "parallel spins", "energy_meV_per_magnetic_atom": 0}, {"order": "spins opposed in none of the Co2–Co2 pairs at 2.45 Å, 1/3 of the Co1–Co2 pairs at 2.45 Å and 1/3 at 2.47 Å", "energy_meV_per_magnetic_atom": 124}, {"order": "spins opposed in half of the Co2–Co2 pairs at 2.45 Å, half of the Co1–Co2 pairs at 2.45 Å and none at 2.47 Å (0.6 μB on Ni)", "energy_meV_per_magnetic_atom": 152}, {"order": "spins opposed in all of the Co2–Co2 pairs at 2.45 Å, none of the Co1–Co2 pairs at 2.45 Å and all at 2.47 Å (0.1 μB on Ni)", "energy_meV_per_magnetic_atom": 181}]}, "structure": {"cell": {"a": 6.553, "c": 3.988}, "sites": [["Co", "2c", "1/3", "2/3", 0.25], ["Co", "6h", 0.4772, 0.0951, 0.25], ["Ni", "6h", 0.0484, 0.8116, 0.25]], "relaxed_in": "r²SCAN", "starting_structure": "a calculated one from the Alexandria database"}, "ground_state": {"method": "r²SCAN", "program": "dft", "energy_above_hull_meV_per_atom": 30}, "notes_on_the_results": {"notes": ["By their coarse meshes of k-points, the list's energies can be several meV off.", "The polarisation is averaged over about 0.1 eV, and is negative since it favours the minority spin.", "This is the lowest state found from 14 collinear starts. The list's distances and energies, per Co or Ni atom, are from rougher runs with fewer k-points, on the structure relaxed from parallel spins. With the two compared states relaxed and with the full k-points, the best other state lies 119 meV per Co or Ni atom higher. The list leaves out further states, from +202 up."]}}